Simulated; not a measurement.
{"formula": "Na2Fe(CO3)(SO4)", "space_group": "P2_1/m", "property": "effective masses", "method": {"name": "r²SCAN+U without spin–orbit coupling or phonons, as the bare bands' conductivity masses, averaged over each edge's carriers at 300 K", "program": "The DFT code and BoltzTraP2 26.3.1"}, "notes": ["A carrier's mass is the harmonic mean over directions.", "The distance to the next band is the least at one k-point, among the states within 0.1 eV of the edge.", "The masses are averaged over magnetic domains.", "The moments are held in their order, which a real crystal may have lost at 300 K. Another order, even of nearly the same energy, can halve or double a heavy mass.", "Values are capped at 50 mₑ. A heavier mass is only rough, and the interpolation's noise can make it far too light.", "These masses can depend strongly on the U, and with the same U two codes differed by a quarter in one of our tests. Real carriers in such a crystal may hop as small polarons, which are left out.", "The remaining notes are on the crystal's structure and ground state.", "In our tests on oxides, the gap in r²SCAN with a U missed measured ones by 0.5 eV on average, and was about as often too wide as too narrow.", "r²SCAN+U can choose the wrong magnetic order, or give one to a crystal that really has none."], "caution": "Some of these results are doubtful; see the notes after them.", "structure": {"cell": {"a": 5.144, "b": 6.73, "c": 8.973, "beta": 90.91}, "sites": [["Na", "4f", 0.233, 0.0025, 0.2895], ["Fe", "2e", 0.778, 0.25, 0.1411], ["C", "2e", 0.7253, 0.25, 0.4202], ["S", "2e", 0.2767, 0.25, 0.92], ["O", "2e", 0.1741, 0.25, 0.0746], ["O", "2e", 0.5387, 0.25, 0.3175], ["O", "2e", 0.5667, 0.25, 0.9296], ["O", "2e", 0.6746, 0.25, 0.5562], ["O", "2e", 0.9572, 0.25, 0.3679], ["O", "4f", 0.1831, 0.072, 0.8401]], "relaxed_in": "r²SCAN+U (U = 2.5 eV on Fe)", "starting_structure": "a calculated one from the Materials Project"}, "values": {"electron_mass_mₑ": "over 50", "electron_masses_by_direction_mₑ": {"along b": "over 50", "along a": "over 50", "along c": "over 50"}, "electron_density_of_states_mass_mₑ": 21, "effective_density_of_conduction_states_at_300_K_per_cm3": 2.4e+21, "distance_to_the_next_conduction_band_of_its_spin_eV": 0.0, "hole_mass_mₑ": "over 50", "hole_masses_by_direction_mₑ": {"along b": "over 50", "along a": "over 50", "along c": "over 50"}, "hole_density_of_states_mass_mₑ": 20, "effective_density_of_valence_states_at_300_K_per_cm3": 2.2e+21, "distance_to_the_next_valence_band_of_its_spin_eV": 0.04}, "ground_state": {"method": "r²SCAN+U", "program": "dft", "energy_above_hull_meV_per_atom": 54, "magnetic_order": "antiferromagnetic"}, "notes_on_the_results": {"notes": ["Electrons: 190 mₑ along b, 340 along a and 710 along c, with a harmonic mean of 310. Their density-of-states mass, with all bands and valleys, is 21.0 mₑ. At the edge's own wavevector, the next band of its spin lies 0.04 eV higher. Among the states within 0.1 eV of the edge, that vertical distance falls to zero.", "Holes: 64 mₑ along b, 110 along a and 3200 along c, with a harmonic mean of 120. Their density-of-states mass, with all bands and valleys, is 19.6 mₑ. At the edge's own wavevector, the next band of its spin lies 0.09 eV lower. Among the states within 0.1 eV of the edge, that vertical distance falls to about 0.04 eV.", "The magnetic cell is twice as large as the crystal's primitive cell. That folds the bands, so the next band can be the same one, brought from another wavevector."], "on_the_method": {"known_error": "We have no test on magnets or on bands as narrow as its electrons' and holes', whose masses depend strongly on the functional and the U, and whose real carriers often hop as small polarons."}}, "run_times": {"this_property": ["r²SCAN+U single point with band energies, 4 runs (48 atoms, 72 k-points, spin-polarised): from 43 s (bands at 43 k-points) to 8.9 min (bands at 320 k-points) on 16 vCPUs, summing to 17 min.", "BoltzTraP2, band interpolation and Boltzmann transport (48 atoms, 18 bands, 43 irreducible k-points): 5 s on 4 vCPUs (AMD EPYC).", "Together these used 4.6 vCPU-hours."]}}